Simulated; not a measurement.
{"formula": "Ca2AgCoN2", "space_group": "Pmmm", "property": "Bader charges", "method": {"name": "r²SCAN, with Bader's analysis of the density", "program": "our DFT code", "known_error": "In our tests on over 100 crystals, our DFT code's and VASP's mean charges of an element differed by 0.01 e in the median, and by about 0.3 e at most, in perchlorates, where our DFT code's match a calculation with all the electrons."}, "notes": ["A Bader charge is not an oxidation state: in a salt it's usually smaller, and in an alloy it also counts how the atoms share the space.", "Our own script averages the atoms' charges, and gives any maximum of the density on a bond between two like atoms of a non-metal or metalloid to those atoms.", "The remaining notes are on the crystal's structure and ground state.", "r²SCAN can choose the wrong magnetic order, or give one to a crystal that really has none."], "caution": "The crystal's structure or ground state is in some doubt; see the notes after the results.", "structure": {"cell": {"a": 3.513, "b": 4.108, "c": 6.709}, "sites": [["Ag", "1a", 0, 0, 0], ["Ca", "2t", 0.5, 0.5, 0.2504], ["Co", "1c", 0, 0, 0.5], ["N", "1d", 0.5, 0, 0.5], ["N", "1e", 0, 0.5, 0]], "relaxed_in": "r²SCAN", "starting_structure": "a calculated one from the Open Quantum Materials Database"}, "values": {"mean_charges_e": {"Ag": 0.12, "Ca": 1.44, "Co": 0.18, "N": -1.59}, "mean_basin_volumes_Å3": {"Ag": 21.9, "Ca": 13.0, "Co": 19.0, "N": 14.9}}, "ground_state": {"method": "r²SCAN", "program": "our DFT code", "energy_above_hull_meV_per_atom": 130, "magnetic_order": "antiferromagnetic"}, "notes_on_the_results": {"notes": ["The remaining notes are on the crystal's structure and ground state.", "Without a U, the gap in r²SCAN of a compound with moments on an open d shell can be several times too narrow."]}, "run_times": {"this_property": ["Our DFT code, r²SCAN single point with Bader charges (12 atoms, 192 k-points, spin-polarised): 81 s on 4 vCPUs (Intel Xeon)."]}}